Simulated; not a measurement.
{"formula": "Lu3B5O12", "space_group": "Pmna", "property": "point defect", "of": {"defect": "Pr on Lu's site", "site": ["Lu", "4e", 0.1322, 0, 0]}, "method": {"name": "HSE06 supercell at one k-point, with the atoms held where r²SCAN left them after a search in PBEsol, and corrected for its size, with the 4f electrons of Pr held in the core, as many as Pr³⁺ has", "program": "VASP 6.6.1, with our DFT code for the band gap and the permittivities, and pydefect 0.10.1 for the correction", "known_error": "This sort of defect wasn't checked systematically, but donors' levels deeper than 0.1 eV were 0.3 eV from measured ones on average, and anion vacancies' 0.5 eV; any level at which the 4f shell of Pr gains or loses an electron is missing, and so is any charge that needs one."}, "notes": ["An electron that might trap itself beside it wasn't sought.", "The remaining notes are on the crystal's structure and ground state.", "The measured crystal that matches it was made under high pressure, and may be only metastable at normal pressure.", "The gap in r²SCAN is typically 20 to 30% too narrow, by our tests."], "caution": "Some of these results are doubtful; see the notes after them.", "structure": {"cell": {"a": 12.728, "b": 4.573, "c": 12.424}, "sites": [["Lu", "4e", 0.1322, 0, 0], ["Lu", "8i", 0.1354, 0.0028, 0.3064], ["B", "4f", 0.3384, 0.5, 0], ["B", "4h", 0, 0.4575, 0.3736], ["B", "4h", 0, 0.4628, 0.1492], ["B", "8i", 0.2019, 0.4677, 0.8491], ["O", "4g", 0.25, 0.66, 0.25], ["O", "4h", 0, 0.2394, 0.6398], ["O", "4h", 0, 0.242, 0.0697], ["O", "4h", 0, 0.3043, 0.2613], ["O", "8i", 0.0949, 0.3396, 0.855], ["O", "8i", 0.0959, 0.335, 0.4257], ["O", "8i", 0.2041, 0.2215, 0.1517], ["O", "8i", 0.2331, 0.3087, 0.5644]], "relaxed_in": "r²SCAN", "starting_structure": "a measured one from the Crystallography Open Database"}, "values": {"stable_charges": null, "transition_levels": null}, "ground_state": {"method": "r²SCAN", "program": "our DFT code", "energy_above_hull_meV_per_atom": 0, "magnetic_order": "none"}, "notes_on_the_results": {"notes": ["Charges from +2 to −2 were calculated, in a supercell of 160 atoms whose images lie 9.1 Å apart. There, at one mean-value k-point, away from Γ, VASP relaxed 17 defect structures with PBEsol, and then, with r²SCAN, the best at each charge that the defect held. A relaxation stops, often at its first step in the second functional, once it is predicted to gain under 4 meV more in the first or 8 meV in the second, and that gain is counted. One that runs out of steps may have up to 50 meV left. The size correction (after Kumagai and Oba) uses a static permittivity of 9.6 to 10.1 by axis. Of two sites it is on the one that is lowest at a charge of 0, by 0.14 eV in PBEsol. Its other charges were started only there, and on another site its levels may differ.", "VASP then ran HSE06 on three of the defect's structures and on the perfect cell, with the atoms held. Those are the states that were stable in r²SCAN or might become so, and the hybrid hasn't tested any other charge. The valence-band top is the perfect cell's highest level, moved by r²SCAN's step from its k-point to the true top, and the gap of 7.2 eV is HSE06's by our DFT code.", "Its levels in HSE06 aren't settled, since the study in r²SCAN, with self-interaction taken out, traps a hole on it, and the hybrid binds it less than that study does, and by under 0.6 eV if at all, on a structure from that study.", "Counting from the valence-band top, the study from r²SCAN's energies, in the same gap, has (+1/0) at 0.97 eV; (0/−1) at 6.89 eV. That study's energy at a charge of +1 isn't plain r²SCAN's, whose self-interaction tends to spread a carrier. The trapped hole's energy is taken from its orbital, as calculated in the same structure without that carrier. Not all of that study's levels are settled.", "These further numbers aren't settled. By HSE06's own states, at +1, 0 and −1, (+1/0) lies 0.48 eV above the valence-band top, and (0/−1) lies 0.18 eV below the conduction-band bottom."]}, "run_times": {"this_property": ["Our DFT code, r²SCAN single point (80 atoms, 12 k-points): 9 s on 16 vCPUs (AMD EPYC).", "Our DFT code, HSE06 single point with band energies (80 atoms, 8 k-points, bands at 2 k-points): 5.3 min on 32 vCPUs (Intel Xeon).", "Our DFT code, r²SCAN single point with band energies (80 atoms, 32 k-points, bands at 4 k-points): 22 s on 16 vCPUs (AMD EPYC).", "Our DFT code, r²SCAN DFPT Γ-point phonons, permittivity and Born charges with their ground state (80 atoms, 12 k-points, further k-points of its own for the field's response): 4.2 min on 16 vCPUs (AMD EPYC).", "pydefect, finite-size charge corrections, 26 runs: 2 to 15 s each on 4 vCPUs, summing to 2.0 min.", "Its runs, timed or not, include those on the perfect crystal, and the semilocal search for the defect's structures."]}}